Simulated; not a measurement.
{"fragment": "N2H4", "formula": "H4N2", "face": "Ir(111)", "about": "Part of a network of reactions for the thermal atomic layer deposition of Ir on itself. The slab was cut from the crystal at rev-vdW-DF2's lattice (a = 3.859 Å), and is 11.1 Å thick, with its lowest 67% of atoms held. In rev-vdW-DF2's tests of this slab with Cl, CO and an adatom, a finer k-mesh than the energies' moved an energy of adsorption by up to 0.02 eV (1.0%), a wider cell (where the site was the same) by 0.05 eV (2.3%), and more held layers by 0.06 eV (2.9%), where the percentages are of those energies' mean size.", "method": "Plane-wave PAW DFT. rev-vdW-DF2 made the structures and vibrations, from starts that learned potentials proposed, and r²SCAN+rVV10, optB88-vdW and RPBE are single points on those structures. optB88-vdW is close kin to rev-vdW-DF2, so their agreement shows little, and RPBE has no dispersion, so it binds large fragments too weakly. A star marks what is adsorbed. Each fragment is alone in its cell on a clean face, where a film that grows is crowded and rough. Energies are electronic, with no zero-point energy unless they say so. The slab is Ir96, with its lowest 64 atoms held, in a cell of 1.03 nm² by 27.5 Å, with a dipole correction. Its k-mesh is 2×2 shifted for structures and 3×3 shifted for energies, which are extrapolated from a Gaussian smearing of 0.2 eV. Each energy had a search for lower electronic states. rev-vdW-DF2's also tested for a magnet, and the other methods have spin only where it found one. Free molecules and solids were relaxed in rev-vdW-DF2 too, in cells and meshes of their own, and each method has one cutoff for them and the slab. Atoms count as bonded within 1.22 times the sum of their covalent radii plus 0.1 Å, and hollows of different stacking aren't told apart. Wavenumbers are with the slab held still, so by the reduced mass the stretch of a bond to one of its atoms is too low, by up to about half where that atom is much the lighter.", "search": "The learned potential PET-MAD relaxed 40 starts, which were made by docking it at random sites. It then tried 16 changes to the lowest. Another learned potential relaxed 96 more starts. DFT relaxed 4 of the proposed structures.", "known_errors": ["Against 9 binding energies of H, O and small molecules on Ru, Rh and Ir, derived from measurements, the mean absolute error was 0.33 eV (29% of the mean size) in rev-vdW-DF2, 0.49 (43%) in r²SCAN+rVV10, 0.33 (29%) in optB88-vdW and 0.29 (25%) in RPBE. In rev-vdW-DF2, all of them were too strong. RPBE's error is mostly that of NH₃ and two alkanes, which it binds too weakly or not at all. In rev-vdW-DF2, 7 differences between them of over 0.2 eV (0.61 on average) were 25% off, and 100% had the right sign. So rev-vdW-DF2 missed our pass mark (0.2 eV and 25%, with differences under 50% off and 85% right in sign). Trends between faces are barely tested. No measured case had a halogen, a precursor or a large ligand, or was on Mo or a compound.", "A random 75 early fragments were searched again, about three times as hard and from another seed. In rev-vdW-DF2 that found a state over 0.1 eV lower (3% of a mean formation energy) in 6 of them, by at most 0.8 eV. The larger ones among them had had about 50 to 65 starts on PET-MAD, where later ones have 112."], "adsorption_energy_eV": {"reaction": "N2H4(g) → N2H4*", "rev-vdW-DF2": -1.73, "r²SCAN+rVV10": -1.99, "optB88-vdW": -1.65, "RPBE": -0.74, "range": "1.25 eV, 82% of their mean size (0.34 eV without RPBE)", "signs": "agree"}, "formation_energy_eV": {"reaction": "2 NH3(g) → N2H4* + H2(g)", "rev-vdW-DF2": 0.17, "r²SCAN+rVV10": 0.06, "optB88-vdW": 0.24, "RPBE": 1.27, "range": "1.21 eV, 278% of their mean size (0.18 eV without RPBE)", "signs": "agree"}, "desorption": {"about": "Whole, by detailed balance with an ideal gas, assuming that every collision sticks with no barrier, on 15 sites a nm². It may react sooner. The adsorbate's atoms vibrate harmonically on a rigid slab, with imaginary modes and those under 50 cm⁻¹ raised to that, which understates the entropy of what is loosely bound.", "°C": [200, 300, 400], "rev-vdW-DF2_zero_point_change_on_adsorbing_eV": 0.09, "free_energy_of_adsorption_at_10_Pa_eV": {"rev-vdW-DF2": [-0.41, -0.15, 0.11], "r²SCAN+rVV10": [-0.68, -0.42, -0.16], "optB88-vdW": [-0.33, -0.07, 0.18], "RPBE": [0.57, 0.83, 1.09]}, "log10_rate_constant_per_s": {"rev-vdW-DF2": [-0.2, 2.8, 4.9], "r²SCAN+rVV10": [-3.1, 0.4, 2.9], "optB88-vdW": [0.6, 3.5, 5.4], "RPBE": [10.3, 11.4, 12.2], "range": [13.4, 11.0, 9.3], "range_without_RPBE": [3.7, 3.1, 2.5]}}, "in_rev-vdW-DF2": {"bonded": "N to 1 Ir (×2)", "bonds_to_the_slab_Å": {"N1–Ir(s)": [2.14], "N4–Ir(s)": [2.15]}, "own_bonds_Å": {"N1–H2": 1.03, "N1–H3": 1.03, "N1–N4": 1.49, "N4–H5": 1.03, "N4–H6": 1.03}, "bader_charge_e": 0.3, "bader_charges_e": {"N1": -0.66, "H2": 0.41, "H3": 0.4, "N4": -0.66, "H5": 0.4, "H6": 0.41}, "work_function_eV": {"clean": 5.75, "with_it": 4.11}, "d_band_centre_of_the_bonded_atoms_when_clean_eV": -2.13, "largest_move_of_a_slab_atom_Å": 0.06, "wavenumbers_cm-1": "79 131 203 348 478 563 569 785 1078 1086 1102 1320 1508 1526 3269 3280 3367 3375", "poses_and_their_eV_above_it_on_the_structures_mesh": [["N to 1 Ir (×2)", 0.0], ["N to 1 Ir", 0.11], ["N to 1 Ir", 0.27]], "structure_Å": "N1 0.00 0.00 2.11; H2 -0.92 -0.20 2.53; H3 0.49 0.73 2.65; N4 0.81 -1.25 2.11; H5 0.32 -1.98 2.66; H6 1.73 -1.05 2.53; Ir(s) -0.29 0.55 0.06; Ir(s) 1.08 -1.82 0.06"}, "run_times": ["a search for a fragment's poses with the learned potential PET-MAD (102 atoms): 273 s on 16 vCPUs (AMD EPYC).", "relaxations with a learned potential, and not DFT (102 atoms): 12 s on one shared H100.", "rev-vdW-DF2 relaxation of a slab, 5 runs (96 to 102 atoms): 58 to 322 s each on 16 vCPUs (AMD EPYC).", "rev-vdW-DF2 single point on a slab, with a search for lower electronic states, 3 runs (96 to 102 atoms): 30 to 921 s each on 16 vCPUs (AMD EPYC).", "r²SCAN+rVV10 single point on a slab, with a search for lower electronic states, 2 runs (96 to 102 atoms): 206 to 361 s each on 16 vCPUs (AMD EPYC).", "optB88-vdW single point on a slab, with a search for lower electronic states, 2 runs (96 to 102 atoms): 52 to 98 s each on 16 vCPUs (AMD EPYC).", "RPBE single point on a slab, with a search for lower electronic states, 2 runs (96 to 102 atoms): 39 to 74 s each on 16 vCPUs (AMD EPYC).", "rev-vdW-DF2 force constants of an adsorbate by finite differences in the DFT code (102 atoms): 989 s on 16 vCPUs (AMD EPYC)."]}